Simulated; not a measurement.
{"formula": "V2Pd6Pt", "space_group": "C2/m", "property": "relaxed structure and formation energy", "method": {"name": "r²SCAN", "program": "dft", "known_error": "On magnetic metals in our tests, it missed measured formation enthalpies by 0.08 eV per atom and volumes by 2% on average. Its competing phases and elements may have used any of our builds. Put on one zero, their energies agreed within 0.13 meV per atom in nine of ten, but about one magnetic run in fifty ended in another state."}, "notes": ["A learned potential took the relaxation's first steps, and DFT finished it. No distortion of lower symmetry was looked for, except any that an order of spins or orbitals brings, so the crystal may be unstable against one.", "The values with spin–orbit coupling rest on a further run, with no atom moved and the spins started along c. All the others leave it out.", "The hull is built from a list of measured and predicted phases of these elements, in the same method. Most of those were relaxed by a learned potential and then loosely by DFT, which in a few left the potential's cell as it was.", "In our tests the cohesive energies of 22 transition metals missed by 0.4 eV per atom on average, and a compound carries its elements' errors in proportion.", "The states at the Fermi level are averaged over about 0.1 eV.", "A label such as Pd1 counts that element's sites, in the structure's order.", "The formation energy is relative to bcc V, fcc Pd (ferromagnetic in r²SCAN, unlike the real metal; the moments lower that metal by about 10 meV per Pd atom) and fcc Pt.", "Our list of phases has no other structure of this formula, so none was compared.", "r²SCAN can give a metal moments that are too large, or that the real one lacks, and can choose the wrong order."], "values": {"formation_energy_eV_per_atom": -0.289, "energy_above_hull_meV_per_atom": 26, "cohesive_energy_eV_per_atom": 4.69, "band_gap_eV": 0.0, "states_at_fermi_level_per_eV_per_atom": 0.87, "unenhanced_sommerfeld_coefficient_mJ_per_K2_per_mol_of_atoms": 2.06, "density_g_per_cm3": 11.8, "volume_Å3_per_atom": 14.63, "magnetic_order": "antiferromagnetic", "kind_of_order_is_decided_in_this_method": true, "net_moment_μB_per_formula_unit": 0.0, "formation_energy_with_spin_orbit_eV_per_atom": -0.286, "band_gap_with_spin_orbit_eV": 0.0, "states_at_fermi_level_with_spin_orbit_per_eV_per_atom": 0.88, "dimensions_of_bonding": 3, "is_polar": false, "nearest_neighbours_Å": {"Pd–Pd": 2.65, "V–Pd": 2.68, "V–Pt": 2.71}, "neighbours": {"V": "9 Pd at 2.68 to 2.79 Å, 2 Pt at 2.71 Å and 1 V at 2.86 Å [cuboctahedron]", "Pd1": "7 Pd at 2.65 to 2.84 Å, 4 V (2 at 2.71 and 2 at 2.74 Å) and 1 Pt at 2.74 Å [cuboctahedron]", "Pd2": "3 V (2 at 2.68 and 1 at 2.79 Å), 8 Pd at 2.70 to 2.83 Å and 1 Pt at 2.75 Å [cuboctahedron]", "Pd3": "2 V at 2.70 and 2.76 Å, 2 Pt at 2.72 Å and 8 Pd at 2.75 to 2.84 Å [cuboctahedron]", "Pt": "4 V at 2.71 Å and 8 Pd (4 at 2.72, 2 at 2.74 and 2 at 2.75 Å) [cuboctahedron]"}, "shortest_distances_of_other_pairs_Å": {"Pt–Pt": 3.82}, "lowest_mixture_of_other_formulas": [{"formula": "VPd5", "space_group": "Cmmm", "share_of_atoms": 0.667, "formation_energy_eV_per_atom": -0.224, "structure_is_from": "Alexandria"}, {"formula": "VPdPt", "space_group": "Cmcm", "share_of_atoms": 0.333, "formation_energy_eV_per_atom": -0.498, "structure_is_from": "our own calculations"}], "energy_above_that_mixture_meV_per_atom": 26}, "structure": {"cell": {"a": 11.748, "b": 3.818, "c": 6.183, "beta": 108.33}, "sites": [["V", "4i", 0.4426, 0, 0.6725], ["Pd", "4i", 0.1051, 0, 0.6625], ["Pd", "4i", 0.2187, 0, 0.3375], ["Pd", "4i", 0.3345, 0, -0.0006], ["Pt", "2a", 0, 0, 0]], "relaxed_in": "r²SCAN", "before_relaxation": {"source": "a calculated one from the Alexandria database", "space_group": "C2/m", "cell": {"a": 11.772, "b": 3.845, "c": 6.213, "beta": 108.12}, "sites": [["V", "4i", 0.4436, 0, 0.6697], ["Pd", "4i", 0.1041, 0, 0.6612], ["Pd", "4i", 0.2182, 0, 0.3379], ["Pd", "4i", 0.3364, 0, 0.0004], ["Pt", "2a", 0, 0, 0]]}}, "run_times": {"relaxation_and_ground_state": ["The learned potential PET-OMat, first guess at the structure, which DFT may not use (9 atoms): 9 s on 4 vCPUs (AMD EPYC).", "r²SCAN single point, 2 runs (9 atoms): 15 s (72 k-points, spin-polarised) and 15 s (360 k-points, light settings) on 4 vCPUs (AMD EPYC).", "r²SCAN single point, 18 runs (spin-polarised): from 12 s (9 atoms, 420 k-points, light settings) to 68 s (18 atoms, 378 k-points) on 16 vCPUs (AMD EPYC), summing to 7.9 min.", "r²SCAN relaxation, 2 runs (spin-polarised): 24 s (9 atoms, 288 k-points, 5 steps) and 38 s (18 atoms, 150 k-points, 4 steps) on 16 vCPUs (AMD EPYC).", "r²SCAN single point with band energies, 2 runs (18 atoms, 378 k-points, bands at 251 k-points, spin-polarised): 87 to 95 s each on 16 vCPUs (AMD EPYC).", "r²SCAN single point with density of states (18 atoms, 80 k-points, 640-point k-mesh for the density of states, spin-polarised): 50 s on 16 vCPUs (AMD EPYC).", "r²SCAN+SOC single point with density of states (18 atoms, 80 k-points, 640-point k-mesh for the density of states): 4.1 min on 16 vCPUs (AMD EPYC).", "Together these used 4.5 vCPU-hours."]}}